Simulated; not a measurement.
{"formula": "PuTc2Ge2C", "space_group": "P4/mmm", "property": "orbital make-up of the electronic states", "method": {"name": "r²SCAN, with Löwdin's projections of the states", "program": "our DFT code", "known_error": "In our tests on 61 crystals, our DFT code and VASP agreed within 0.05 eV on a centre and 1 point on a share nine times in ten, but another choice of orbitals often changes a share by 10 to 60% of itself, and typically moves a centre by 0.1 eV, or by 0.3 for an early metal's d and 0.7 for a metal's p."}, "notes": ["Our DFT code projects the states on free atoms' orbitals, made orthogonal by Löwdin's method, and our own script averages over energy, so counts and shares are approximate.", "A shell's centre is the mean energy of the middle 80% of its filled states, over all its element's atoms, and its marks are the means around their 10% and 90% points. Its count includes its share of the bonds, so a formally empty shell has one too.", "Energies are from the Fermi level, and states are counted down to −12 eV, or −17 for Pu 6d, Ge 4s, Ge 4p and C 2p. A shell may have gaps between its marks, so its centre is a mean and needn't be a level. Weight in a distant band can pull a mark far out, and the centre too.", "In reality the 5f states of Pu are much changed by spin–orbit coupling and by correlation, which are left out, so their figures are only a rough guide.", "Densities of states are of both spins, and are converged to about 5%, except beside narrow peaks and in dips. Those at the Fermi level are averaged over about 0.1 eV, so beside a steep edge they take in its tail.", "The rest of the states lies in shells that aren't named, such as most elements' outer s, or in no orbital, as between the atoms. Most metals' empty p shells aren't projected on, so their neighbours' counts and shares take in part of that weight.", "The d shell of Pu is wide enough to take in part of the neighbours' states, so its weight in the filled states and at the Fermi level can be too high.", "The remaining notes are on the crystal's structure and ground state.", "A partly filled 5f shell has several states in r²SCAN, and a calculation can end in one that is up to 0.1 eV per atom above the lowest, with another gap and another ranking of the magnetic orders. In our tests, r²SCAN's volumes for metals with moments on plutonium ran from 6% too small to 10% too large.", "The ground state's moments on plutonium are the spins alone, without the orbital moments that spin–orbit coupling brings. The real moments on plutonium, and their order, may be quite different, and in many such metals they vanish.", "DFT can miss strong correlation in the 5f bands of plutonium, so the real states at the Fermi level may be quite different.", "r²SCAN can give a metal moments that are too large, or that the real one lacks, and can choose the wrong order."], "caution": "The crystal's structure or ground state is in some doubt; see the notes after the results.", "values": {"filled_shells": {"Pu 6d": {"electrons_per_atom": 2.3, "centre_eV": null, "lower_mark_eV": null, "upper_mark_eV": -0.7}, "Pu 5f": {"electrons_per_atom": 5.5, "centre_eV": -0.95, "lower_mark_eV": -1.9, "upper_mark_eV": -0.2}, "Tc 4d": {"electrons_per_atom": 6.0, "centre_eV": -2.99, "lower_mark_eV": -6.3, "upper_mark_eV": -0.6}, "Ge 4s": {"electrons_per_atom": 1.2, "centre_eV": -9.76, "lower_mark_eV": -11.2, "upper_mark_eV": -6.0}, "Ge 4p": {"electrons_per_atom": 2.6, "centre_eV": -3.87, "lower_mark_eV": -7.4, "upper_mark_eV": -1.6}, "C 2p": {"electrons_per_atom": 3.0, "centre_eV": -4.79, "lower_mark_eV": -6.5, "upper_mark_eV": -2.4}}, "states_at_the_fermi_level_per_eV_per_atom": 1.06, "mean_states_per_eV_per_atom_in_ranges_from_the_fermi_level": {"−1.5 to 0 eV": 1.01, "−0.3 to 0 eV": 0.99, "0 to 0.3 eV": 0.91, "0 to 1.5 eV": 0.66}, "shares_at_the_fermi_level_percent": {"Pu 5f": 64, "Tc 4d": 20, "Ge 4p": 6, "Pu 6d": 5, "C 2p": 3, "Ge 4s": 1, "the rest": 1}, "states_at_the_fermi_level_per_eV_per_atom_of_its_element": {"Pu 6d": 0.3, "Pu 5f": 4.08, "Tc 4d": 0.65, "Ge 4s": 0.021, "Ge 4p": 0.2, "C 2p": 0.16}}, "structure": {"cell": {"a": 4.154, "c": 5.439}, "sites": [["Pu", "1a", 0, 0, 0], ["Tc", "2e", 0, 0.5, 0.5], ["Ge", "2h", 0.5, 0.5, 0.2217], ["C", "1b", 0, 0, 0.5]], "relaxed_in": "r²SCAN", "starting_structure": "a calculated one from the Alexandria database"}, "ground_state": {"method": "r²SCAN", "program": "our DFT code", "energy_above_hull_meV_per_atom": 8, "magnetic_order": "ferromagnetic", "kind_of_order_is_decided_in_this_method": false}, "notes_on_the_results": {"notes": ["Part of Pu 6d lies far down, among the s bands, which pull its lower mark down to −10.8 eV, and can pull its centre too, which comes out at −4.24 eV, so neither is given as a value.", "Within 1.5 eV of the Fermi level the density of states, per eV and atom and averaged over about 0.1 eV, is highest (1.38) at −1.20 eV. It stays above half of that from −2.12 to −0.68 eV, which reaches beyond those 1.5 eV. Within 1.5 eV of the Fermi level it is lowest (0.53) at +0.95 eV.", "The remaining notes are on the crystal's structure and ground state.", "The magnetic order is undecided, since the lowest states are too close to rank with confidence.", "Spin–orbit coupling takes the ground state's density of states at the Fermi level from 1.06 to 0.85 per eV per atom. So large a change may come from a sharp peak, and is then unreliable."]}, "run_times": {"this_property": ["Our DFT code, r²SCAN single point with density of states, 2 runs (6 atoms, 3,072-point k-mesh for the density of states, spin-polarised): 27 s (567 k-points) and 41 s (1,690 k-points) on 16 vCPUs (Intel Xeon)."]}}